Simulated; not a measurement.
{"material": "amorphous La₀.₉Be₀.₁O₀.₈₈N₀.₃₈ on GaN", "family": "amorphous insulators on GaN and silicon carbide", "design": {"channel": "GaN", "host": "La", "guest": "Be", "share": 0.1, "nitrogen": 0.3}, "what": "one periodic stack of amorphous La₀.₉Be₀.₁O₀.₈₈N₀.₃₈ and GaN(0001), with two interfaces", "formula": "Be5Ga120La42H18N140O47", "method": "Quenched from the melt with the learned potential PET-MAD, and partly relaxed in r²SCAN with the channel's inner planes held. The barriers use this stack's line-up, HSE06 edges for the channel, and dielectric-dependent PBE0 edges for the vibrating glass. The channel is two mirrored halves, whose backs are capped with hydrogen and face each other across a gap.", "check_against_measurements": {"summary": "Barriers for holes were compared with 18 photoemission values from three groups, mostly of simple oxides on GaN. A change of insulator within one group's values was 0.63 eV off, against 1.03 eV for predicting no change, but among the metal oxides alone it was hardly better than predicting no change. Barriers for electrons failed the same check (1.6 eV off, no better than no change), and oxynitrides, the interface's own dipole and the other properties are unchecked.", "properties": {"barrier for holes": {"bar": "missed, with an error in a change of 0.63 eV, where 0.5 was allowed and predicting no change gives 1.03", "least_change_taken_as_resolved": "0.65 eV"}}, "failed": {"barrier for electrons": "an error in a change of 1.63 eV, against a bar of 0.50 and 1.60 for predicting no change"}}, "known_limit": "Against 12 measured cases on GaN and SiC, ten of this method's conduction edges were within about 0.8 eV, as often high as low. MgO's was about 3 eV too low, and that of an oxide of Al and Ti 1.5 eV too high. So a change in the barrier for electrons between insulators was no better than predicting none.", "caveats": ["By our own rule, a cell is partly crystallised if its cations' strongest Bragg peak is over half a perfect crystal's. Glassy ones have 0.15 to 0.4 of it, and some lie between.", "The hybrid's gaps of these glasses can miss those of real films by about 2 eV either way. Silica's is 9.9 eV against a measured 8.9 (Afanas'ev and Stesmans, 2000), and MgO's barriers on GaN are 2.3 eV for holes and 0.1 for electrons, against a measured 1.2 and 2.8 (Supardan and colleagues, 2019)."], "against_photoemission": "This very pair wasn't compared. In the check's La₂O₃ on GaN, the barrier for holes is 0.97 eV below one group's measured value. Nitrogen moves the valence edge, and this design may miss by another amount.", "quench_ps": 13.8, "partly_crystallised": false, "strongest_bragg_peak_of_the_cations": 0.272, "barriers_ev": {"electrons": 0.794, "holes": -0.786}, "r2scan_gap_at_one_k_point_ev": 1.193, "largest_force_left_ev_angstrom": 0.554, "structure_from_learned_potential": {"lattice_angstrom": [[9.567, 5.524, 0.0], [-9.567, 5.524, 0.0], [0.0, 0.0, 50.35]], "sites_fractional": [["Ga", 0.9852, 0.4795, 0.5544], ["Ga", 0.1617, 0.8309, 0.5598], ["Ga", 0.9947, 0.9996, 0.5585], ["Ga", 0.165, 0.329, 0.5558], ["Ga", 0.3309, 0.6626, 0.561], ["Ga", 0.3333, 0.1699, 0.5604], ["Ga", 0.5035, 0.4994, 0.5509], ["Ga", 0.6616, 0.8382, 0.5564], ["Ga", 0.4952, 0.9987, 0.5579], ["Ga", 0.6921, 0.3372, 0.5561], ["Ga", 0.8283, 0.6556, 0.5593], ["Ga", 0.828, 0.181, 0.5551], ["N", 0.16, 0.6583, 0.5475], ["N", 0.327, 0.9985, 0.5462], ["N", 0.166, 0.1624, 0.545], ["N", 0.3342, 0.498, 0.5448], ["N", 0.4913, 0.8306, 0.5448], ["N", 0.5106, 0.3333, 0.5463], ["N", 0.6681, 0.6709, 0.5446], ["N", 0.8305, 0.0071, 0.5458], ["N", 0.6556, 0.1591, 0.5421], ["N", 0.837, 0.5046, 0.5412], ["N", 0.9941, 0.8303, 0.5464], ["N", 0.0035, 0.3293, 0.5412], ["Ga", 0.1662, 0.6663, 0.5068], ["Ga", 0.3324, 0.9997, 0.5068], ["Ga", 0.1666, 0.1654, 0.5061], ["Ga", 0.3319, 0.5005, 0.5053], ["Ga", 0.4984, 0.8333, 0.5061], ["Ga", 0.5011, 0.3307, 0.5057], ["Ga", 0.6691, 0.6688, 0.5052], ["Ga", 0.8338, 0.0016, 0.506], ["Ga", 0.6647, 0.1649, 0.5044], ["Ga", 0.8335, 0.5011, 0.5039], ["Ga", 0.9996, 0.8327, 0.5069], ["Ga", 0.0005, 0.3328, 0.5037], ["N", 0.0, 0.5, 0.493], ["N", 0.1667, 0.8333, 0.493], ["N", 0.0, 0.0, 0.493], ["N", 0.1667, 0.3333, 0.493], ["N", 0.3333, 0.6667, 0.493], ["N", 0.3333, 0.1667, 0.493], ["N", 0.5, 0.5, 0.493], ["N", 0.6667, 0.8333, 0.493], ["N", 0.5, 0.0, 0.493], ["N", 0.6667, 0.3333, 0.493], ["N", 0.8333, 0.6667, 0.493], ["N", 0.8333, 0.1667, 0.493], ["Ga", 0.0, 0.5, 0.4541], ["Ga", 0.1667, 0.8333, 0.4541], ["Ga", 0.0, 0.0, 0.4541], ["Ga", 0.1667, 0.3333, 0.4541], ["Ga", 0.3333, 0.6667, 0.4541], ["Ga", 0.3333, 0.1667, 0.4541], ["Ga", 0.5, 0.5, 0.4541], ["Ga", 0.6667, 0.8333, 0.4541], ["Ga", 0.5, 0.0, 0.4541], ["Ga", 0.6667, 0.3333, 0.4541], ["Ga", 0.8333, 0.6667, 0.4541], ["Ga", 0.8333, 0.1667, 0.4541], ["N", 0.1667, 0.6667, 0.4414], ["N", 0.3333, 1.0, 0.4414], ["N", 0.1667, 0.1667, 0.4414], ["N", 0.3333, 0.5, 0.4414], ["N", 0.5, 0.8333, 0.4414], ["N", 0.5, 0.3333, 0.4414], ["N", 0.6667, 0.6667, 0.4414], ["N", 0.8333, 1.0, 0.4414], ["N", 0.6667, 0.1667, 0.4414], ["N", 0.8333, 0.5, 0.4414], ["N", 0.0, 0.8333, 0.4414], ["N", 1.0, 0.3333, 0.4414], ["Ga", 0.1667, 0.6667, 0.4025], ["Ga", 0.3333, 1.0, 0.4025], ["Ga", 0.1667, 0.1667, 0.4025], ["Ga", 0.3333, 0.5, 0.4025], ["Ga", 0.5, 0.8333, 0.4025], ["Ga", 0.5, 0.3333, 0.4025], ["Ga", 0.6667, 0.6667, 0.4025], ["Ga", 0.8333, 1.0, 0.4025], ["Ga", 0.6667, 0.1667, 0.4025], ["Ga", 0.8333, 0.5, 0.4025], ["Ga", 0.0, 0.8333, 0.4025], ["Ga", 1.0, 0.3333, 0.4025], ["N", 0.0, 0.5, 0.3898], ["N", 0.1667, 0.8333, 0.3898], ["N", 0.0, 0.0, 0.3898], ["N", 0.1667, 0.3333, 0.3898], ["N", 0.3333, 0.6667, 0.3898], ["N", 0.3333, 0.1667, 0.3898], ["N", 0.5, 0.5, 0.3898], ["N", 0.6667, 0.8333, 0.3898], ["N", 0.5, 0.0, 0.3898], ["N", 0.6667, 0.3333, 0.3898], ["N", 0.8333, 0.6667, 0.3898], ["N", 0.8333, 0.1667, 0.3898], ["Ga", 0.0, 0.5, 0.3509], ["Ga", 0.1667, 0.8333, 0.3509], ["Ga", 0.0, 0.0, 0.3509], ["Ga", 0.1667, 0.3333, 0.3509], ["Ga", 0.3333, 0.6667, 0.3509], ["Ga", 0.3333, 0.1667, 0.3509], ["Ga", 0.5, 0.5, 0.3509], ["Ga", 0.6667, 0.8333, 0.3509], ["Ga", 0.5, 0.0, 0.3509], ["Ga", 0.6667, 0.3333, 0.3509], ["Ga", 0.8333, 0.6667, 0.3509], ["Ga", 0.8333, 0.1667, 0.3509], ["N", 0.1667, 0.6667, 0.3382], ["N", 0.3333, 1.0, 0.3382], ["N", 0.1667, 0.1667, 0.3382], ["N", 0.3333, 0.5, 0.3382], ["N", 0.5, 0.8333, 0.3382], ["N", 0.5, 0.3333, 0.3382], ["N", 0.6667, 0.6667, 0.3382], ["N", 0.8333, 1.0, 0.3382], ["N", 0.6667, 0.1667, 0.3382], ["N", 0.8333, 0.5, 0.3382], ["N", 0.0, 0.8333, 0.3382], ["N", 1.0, 0.3333, 0.3382], ["H", 0.3333, 1.0, 0.318], ["H", 0.1667, 0.1667, 0.318], ["H", 0.3333, 0.5, 0.318], ["H", 0.5, 0.8333, 0.318], ["H", 0.6667, 0.6667, 0.318], ["H", 0.6667, 0.1667, 0.318], ["H", 0.8333, 0.5, 0.318], ["H", 0.0, 0.8333, 0.318], ["H", 1.0, 0.3333, 0.318], ["Ga", 0.9986, 0.4967, 0.0015], ["Ga", 0.1737, 0.8392, 0.9981], ["Ga", 0.9947, 0.9869, 0.9972], ["Ga", 0.1323, 0.3045, 0.9982], ["Ga", 0.3261, 0.653, 0.0071], ["Ga", 0.3318, 0.1715, 0.9978], ["Ga", 0.5029, 0.5021, 0.9949], ["Ga", 0.6724, 0.8288, 0.009], ["Ga", 0.5103, 0.9933, 0.0011], ["Ga", 0.6673, 0.3296, 0.9996], ["Ga", 0.839, 0.6631, 0.9995], ["Ga", 0.8498, 0.1686, 0.0016], ["N", 0.1678, 0.6692, 0.0125], ["N", 0.3437, 0.0049, 0.0108], ["N", 0.1607, 0.1559, 0.0119], ["N", 0.3219, 0.4821, 0.0097], ["N", 0.4978, 0.8205, 0.0139], ["N", 0.5007, 0.3356, 0.011], ["N", 0.6691, 0.6601, 0.0129], ["N", 0.8352, 0.9964, 0.0146], ["N", 0.6747, 0.1635, 0.0123], ["N", 0.8316, 0.4957, 0.013], ["N", 0.0049, 0.8286, 0.0127], ["N", 0.0, 0.3384, 0.0165], ["Ga", 0.1644, 0.6675, 0.0522], ["Ga", 0.3339, 0.0014, 0.0506], ["Ga", 0.166, 0.1649, 0.0508], ["Ga", 0.3318, 0.4939, 0.051], ["Ga", 0.4994, 0.8335, 0.0537], ["Ga", 0.4998, 0.3332, 0.0504], ["Ga", 0.6669, 0.6623, 0.0522], ["Ga", 0.8366, 0.0023, 0.0531], ["Ga", 0.6688, 0.1678, 0.0514], ["Ga", 0.8328, 0.4992, 0.0516], ["Ga", 0.0006, 0.8333, 0.0511], ["Ga", 0.0009, 0.3345, 0.0534], ["N", 0.0, 0.5, 0.0643], ["N", 0.1667, 0.8333, 0.0643], ["N", 0.0, 0.0, 0.0643], ["N", 0.1667, 0.3333, 0.0643], ["N", 0.3333, 0.6667, 0.0643], ["N", 0.3333, 0.1667, 0.0643], ["N", 0.5, 0.5, 0.0643], ["N", 0.6667, 0.8333, 0.0643], ["N", 0.5, 0.0, 0.0643], ["N", 0.6667, 0.3333, 0.0643], ["N", 0.8333, 0.6667, 0.0643], ["N", 0.8333, 0.1667, 0.0643], ["Ga", 0.0, 0.5, 0.1032], ["Ga", 0.1667, 0.8333, 0.1032], ["Ga", 0.0, 0.0, 0.1032], ["Ga", 0.1667, 0.3333, 0.1032], ["Ga", 0.3333, 0.6667, 0.1032], ["Ga", 0.3333, 0.1667, 0.1032], ["Ga", 0.5, 0.5, 0.1032], ["Ga", 0.6667, 0.8333, 0.1032], ["Ga", 0.5, 0.0, 0.1032], ["Ga", 0.6667, 0.3333, 0.1032], ["Ga", 0.8333, 0.6667, 0.1032], ["Ga", 0.8333, 0.1667, 0.1032], ["N", 0.1667, 0.6667, 0.1159], ["N", 0.3333, 1.0, 0.1159], ["N", 0.1667, 0.1667, 0.1159], ["N", 0.3333, 0.5, 0.1159], ["N", 0.5, 0.8333, 0.1159], ["N", 0.5, 0.3333, 0.1159], ["N", 0.6667, 0.6667, 0.1159], ["N", 0.8333, 1.0, 0.1159], ["N", 0.6667, 0.1667, 0.1159], ["N", 0.8333, 0.5, 0.1159], ["N", 0.0, 0.8333, 0.1159], ["N", 1.0, 0.3333, 0.1159], ["Ga", 0.1667, 0.6667, 0.1547], ["Ga", 0.3333, 1.0, 0.1547], ["Ga", 0.1667, 0.1667, 0.1547], ["Ga", 0.3333, 0.5, 0.1547], ["Ga", 0.5, 0.8333, 0.1547], ["Ga", 0.5, 0.3333, 0.1547], ["Ga", 0.6667, 0.6667, 0.1547], ["Ga", 0.8333, 1.0, 0.1547], ["Ga", 0.6667, 0.1667, 0.1547], ["Ga", 0.8333, 0.5, 0.1547], ["Ga", 0.0, 0.8333, 0.1547], ["Ga", 1.0, 0.3333, 0.1547], ["N", 0.0, 0.5, 0.1675], ["N", 0.1667, 0.8333, 0.1675], ["N", 0.0, 0.0, 0.1675], ["N", 0.1667, 0.3333, 0.1675], ["N", 0.3333, 0.6667, 0.1675], ["N", 0.3333, 0.1667, 0.1675], ["N", 0.5, 0.5, 0.1675], ["N", 0.6667, 0.8333, 0.1675], ["N", 0.5, 0.0, 0.1675], ["N", 0.6667, 0.3333, 0.1675], ["N", 0.8333, 0.6667, 0.1675], ["N", 0.8333, 0.1667, 0.1675], ["Ga", 0.0, 0.5, 0.2063], ["Ga", 0.1667, 0.8333, 0.2063], ["Ga", 0.0, 0.0, 0.2063], ["Ga", 0.1667, 0.3333, 0.2063], ["Ga", 0.3333, 0.6667, 0.2063], ["Ga", 0.3333, 0.1667, 0.2063], ["Ga", 0.5, 0.5, 0.2063], ["Ga", 0.6667, 0.8333, 0.2063], ["Ga", 0.5, 0.0, 0.2063], ["Ga", 0.6667, 0.3333, 0.2063], ["Ga", 0.8333, 0.6667, 0.2063], ["Ga", 0.8333, 0.1667, 0.2063], ["N", 0.1667, 0.6667, 0.219], ["N", 0.3333, 1.0, 0.219], ["N", 0.1667, 0.1667, 0.219], ["N", 0.3333, 0.5, 0.219], ["N", 0.5, 0.8333, 0.219], ["N", 0.5, 0.3333, 0.219], ["N", 0.6667, 0.6667, 0.219], ["N", 0.8333, 1.0, 0.219], ["N", 0.6667, 0.1667, 0.219], ["N", 0.8333, 0.5, 0.219], ["N", 0.0, 0.8333, 0.219], ["N", 1.0, 0.3333, 0.219], ["H", 0.3333, 1.0, 0.2393], ["H", 0.1667, 0.1667, 0.2393], ["H", 0.3333, 0.5, 0.2393], ["H", 0.5, 0.8333, 0.2393], ["H", 0.6667, 0.6667, 0.2393], ["H", 0.6667, 0.1667, 0.2393], ["H", 0.8333, 0.5, 0.2393], ["H", 0.0, 0.8333, 0.2393], ["H", 1.0, 0.3333, 0.2393], ["N", 0.7999, 0.5958, 0.5952], ["La", 0.8728, 0.1727, 0.8173], ["La", 0.3561, 0.6927, 0.7646], ["O", 0.6925, 0.4186, 0.7784], ["La", 0.5237, 0.5626, 0.867], ["O", 0.7074, 0.464, 0.8619], ["O", 0.6337, 0.9885, 0.8021], ["La", 0.9226, 0.4975, 0.7828], ["O", 0.8939, 0.9884, 0.7966], ["O", 0.5455, 0.9677, 0.9659], ["La", 0.694, 0.4949, 0.9296], ["O", 0.6465, 0.8274, 0.593], ["N", 0.2073, 0.1781, 0.9013], ["O", 0.5113, 0.0268, 0.595], ["La", 0.6032, 0.33, 0.8207], ["O", 0.2182, 0.4395, 0.7603], ["O", 0.4927, 0.1251, 0.7091], ["O", 0.9421, 0.9876, 0.7282], ["O", 0.8477, 0.6519, 0.9631], ["Be", 0.6738, 0.0634, 0.7737], ["La", 0.954, 0.7856, 0.6903], ["O", 0.727, 0.7364, 0.7671], ["N", 0.9041, 0.7826, 0.9145], ["N", 0.5194, 0.5485, 0.9587], ["La", 0.9799, 0.8672, 0.7746], ["O", 0.6276, 0.2376, 0.9107], ["La", 0.8162, 0.9197, 0.89], ["O", 0.0066, 0.4842, 0.9653], ["O", 0.8032, 0.0345, 0.9303], ["La", 0.3518, 0.8401, 0.6245], ["O", 0.5748, 0.1508, 0.8495], ["La", 0.0995, 0.5479, 0.6764], ["N", 0.044, 0.4202, 0.6387], ["N", 0.5774, 0.9831, 0.7482], ["La", 0.168, 0.0376, 0.6228], ["O", 0.1951, 0.8514, 0.9616], ["La", 0.7186, 0.1881, 0.7234], ["O", 0.3196, 0.6597, 0.9302], ["O", 0.5422, 0.6261, 0.6272], ["La", 0.1594, 0.2719, 0.8645], ["O", 0.1613, 0.8254, 0.5977], ["O", 0.4393, 0.1316, 0.7955], ["N", 0.8275, 0.215, 0.7694], ["La", 0.3038, 0.436, 0.7169], ["O", 0.3356, 0.9668, 0.9064], ["Be", 0.5112, 0.7026, 0.6044], ["O", 0.8282, 0.8563, 0.6615], ["La", 0.2821, 0.4473, 0.6276], ["N", 0.9342, 0.6356, 0.7408], ["La", 0.5551, 0.7725, 0.944], ["La", 0.3158, 0.3841, 0.9336], ["La", 0.3707, 0.1974, 0.6829], ["O", 0.1594, 0.7142, 0.8612], ["O", 0.246, 0.7325, 0.7993], ["O", 0.1356, 0.3284, 0.5916], ["La", 0.6683, 0.5347, 0.7429], ["La", 0.318, 0.3452, 0.7962], ["O", 0.7226, 0.0273, 0.6964], ["Be", 0.8854, 0.7867, 0.9471], ["O", 0.277, 0.5116, 0.872], ["O", 0.1232, 0.3112, 0.817], ["La", 0.4169, 0.8734, 0.7025], ["O", 0.1441, 0.0291, 0.6832], ["O", 0.4453, 0.5936, 0.7984], ["N", 0.9174, 0.4246, 0.8298], ["N", 0.9453, 0.9375, 0.9615], ["N", 0.3455, 0.7089, 0.6641], ["La", 0.842, 0.2704, 0.9419], ["La", 0.6968, 0.8604, 0.7316], ["La", 0.0975, 0.648, 0.935], ["La", 0.4333, 0.21, 0.8823], ["O", 0.7142, 0.6677, 0.7047], ["O", 0.4063, 0.0895, 0.6456], ["N", 0.3971, 0.3316, 0.842], ["La", 0.3623, 0.7722, 0.8863], ["O", 0.7542, 0.7594, 0.8516], ["La", 0.4258, 0.9469, 0.8219], ["O", 0.3213, 0.1838, 0.9605], ["Be", 0.0926, 0.7216, 0.7371], ["O", 0.0985, 0.1847, 0.6422], ["Be", 0.9096, 0.0552, 0.953], ["N", 0.8296, 0.3219, 0.5836], ["O", 0.1811, 0.1153, 0.7699], ["La", 0.6636, 0.7889, 0.8108], ["N", 0.3491, 0.2035, 0.5976], ["La", 0.9891, 0.5817, 0.613], ["O", 0.6681, 0.3114, 0.9631], ["O", 0.4254, 0.3272, 0.7323], ["La", 0.0245, 0.1953, 0.7548], ["La", 0.9207, 0.6635, 0.8507], ["O", 0.3919, 0.4225, 0.6731], ["O", 0.9202, 0.4516, 0.9109], ["La", 0.9392, 0.2112, 0.6143], ["La", 0.7979, 0.3069, 0.8737], ["O", 0.5812, 0.7764, 0.8992], ["La", 0.7957, 0.7759, 0.6171], ["N", 0.4528, 0.6809, 0.7204], ["N", 0.351, 0.6591, 0.5983], ["La", 0.1884, 0.5653, 0.832], ["O", 0.0479, 0.2975, 0.7099], ["N", 0.0161, 0.6796, 0.6558], ["O", 0.9745, 0.9949, 0.5957], ["N", 0.4903, 0.4274, 0.9047], ["La", 0.5564, 0.6709, 0.6727], ["La", 0.1331, 0.9825, 0.9275], ["La", 0.366, 0.0884, 0.7526], ["O", 0.9296, 0.6956, 0.8061], ["O", 0.8975, 0.1482, 0.8651], ["O", 0.4609, 0.7823, 0.8445], ["La", 0.5506, 0.2321, 0.6125], ["La", 0.967, 0.0975, 0.6827], ["N", 0.2468, 0.8286, 0.7353], ["La", 0.4643, 0.0916, 0.9439], ["N", 0.9782, 0.2048, 0.9706]]}, "structure_after_r2scan": {"lattice_angstrom": [[9.567, 5.524, 0.0], [-9.567, 5.524, 0.0], [0.0, 0.0, 50.35]], "sites_fractional": [["Ga", 0.985, 0.4817, 0.5559], ["Ga", 0.1621, 0.8351, 0.5595], ["Ga", 0.9971, 0.0051, 0.5591], ["Ga", 0.1684, 0.3362, 0.5564], ["Ga", 0.3335, 0.6686, 0.5607], ["Ga", 0.3355, 0.1736, 0.5603], ["Ga", 0.5057, 0.5024, 0.5519], ["Ga", 0.6634, 0.8419, 0.5561], ["Ga", 0.5011, 0.0076, 0.5577], ["Ga", 0.6936, 0.3404, 0.5557], ["Ga", 0.8289, 0.6601, 0.5597], ["Ga", 0.8309, 0.1841, 0.555], ["N", 0.1603, 0.6617, 0.5475], ["N", 0.3297, 0.0021, 0.546], ["N", 0.168, 0.1681, 0.5453], ["N", 0.3375, 0.5032, 0.5447], ["N", 0.4944, 0.8372, 0.5445], ["N", 0.5124, 0.3364, 0.5458], ["N", 0.669, 0.6742, 0.5445], ["N", 0.8329, 0.0104, 0.5455], ["N", 0.6606, 0.1645, 0.5416], ["N", 0.8391, 0.5099, 0.5415], ["N", 0.9953, 0.8355, 0.5463], ["N", 0.0059, 0.3333, 0.5414], ["Ga", 0.1656, 0.6661, 0.5073], ["Ga", 0.3326, 0.0001, 0.5069], ["Ga", 0.1666, 0.1662, 0.5065], ["Ga", 0.3325, 0.5009, 0.5056], ["Ga", 0.4986, 0.834, 0.5061], ["Ga", 0.5015, 0.3316, 0.5059], ["Ga", 0.6691, 0.6689, 0.5054], ["Ga", 0.8342, 0.0021, 0.5062], ["Ga", 0.6652, 0.1654, 0.5042], ["Ga", 0.8342, 0.5018, 0.5043], ["Ga", 0.9994, 0.8333, 0.5071], ["Ga", 0.0008, 0.3335, 0.5041], ["N", 0.0, 0.5, 0.493], ["N", 0.1667, 0.8333, 0.493], ["N", 0.0, 0.0, 0.493], ["N", 0.1667, 0.3333, 0.493], ["N", 0.3333, 0.6667, 0.493], ["N", 0.3333, 0.1667, 0.493], ["N", 0.5, 0.5, 0.493], ["N", 0.6667, 0.8333, 0.493], ["N", 0.5, 0.0, 0.493], ["N", 0.6667, 0.3333, 0.493], ["N", 0.8333, 0.6667, 0.493], ["N", 0.8333, 0.1667, 0.493], ["Ga", 0.0, 0.5, 0.4541], ["Ga", 0.1667, 0.8333, 0.4541], ["Ga", 0.0, 0.0, 0.4541], ["Ga", 0.1667, 0.3333, 0.4541], ["Ga", 0.3333, 0.6667, 0.4541], ["Ga", 0.3333, 0.1667, 0.4541], ["Ga", 0.5, 0.5, 0.4541], ["Ga", 0.6667, 0.8333, 0.4541], ["Ga", 0.5, 0.0, 0.4541], ["Ga", 0.6667, 0.3333, 0.4541], ["Ga", 0.8333, 0.6667, 0.4541], ["Ga", 0.8333, 0.1667, 0.4541], ["N", 0.1667, 0.6667, 0.4414], ["N", 0.3333, 1.0, 0.4414], ["N", 0.1667, 0.1667, 0.4414], ["N", 0.3333, 0.5, 0.4414], ["N", 0.5, 0.8333, 0.4414], ["N", 0.5, 0.3333, 0.4414], ["N", 0.6667, 0.6667, 0.4414], ["N", 0.8333, 1.0, 0.4414], ["N", 0.6667, 0.1667, 0.4414], ["N", 0.8333, 0.5, 0.4414], ["N", 0.0, 0.8333, 0.4414], ["N", 1.0, 0.3333, 0.4414], ["Ga", 0.1667, 0.6667, 0.4025], ["Ga", 0.3333, 1.0, 0.4025], ["Ga", 0.1667, 0.1667, 0.4025], ["Ga", 0.3333, 0.5, 0.4025], ["Ga", 0.5, 0.8333, 0.4025], ["Ga", 0.5, 0.3333, 0.4025], ["Ga", 0.6667, 0.6667, 0.4025], ["Ga", 0.8333, 1.0, 0.4025], ["Ga", 0.6667, 0.1667, 0.4025], ["Ga", 0.8333, 0.5, 0.4025], ["Ga", 0.0, 0.8333, 0.4025], ["Ga", 1.0, 0.3333, 0.4025], ["N", 0.0, 0.5, 0.3898], ["N", 0.1667, 0.8333, 0.3898], ["N", 0.0, 0.0, 0.3898], ["N", 0.1667, 0.3333, 0.3898], ["N", 0.3333, 0.6667, 0.3898], ["N", 0.3333, 0.1667, 0.3898], ["N", 0.5, 0.5, 0.3898], ["N", 0.6667, 0.8333, 0.3898], ["N", 0.5, 0.0, 0.3898], ["N", 0.6667, 0.3333, 0.3898], ["N", 0.8333, 0.6667, 0.3898], ["N", 0.8333, 0.1667, 0.3898], ["Ga", 0.0, 0.5, 0.3509], ["Ga", 0.1667, 0.8333, 0.3509], ["Ga", 0.0, 0.0, 0.3509], ["Ga", 0.1667, 0.3333, 0.3509], ["Ga", 0.3333, 0.6667, 0.3509], ["Ga", 0.3333, 0.1667, 0.3509], ["Ga", 0.5, 0.5, 0.3509], ["Ga", 0.6667, 0.8333, 0.3509], ["Ga", 0.5, 0.0, 0.3509], ["Ga", 0.6667, 0.3333, 0.3509], ["Ga", 0.8333, 0.6667, 0.3509], ["Ga", 0.8333, 0.1667, 0.3509], ["N", 0.1667, 0.6667, 0.3382], ["N", 0.3333, 1.0, 0.3382], ["N", 0.1667, 0.1667, 0.3382], ["N", 0.3333, 0.5, 0.3382], ["N", 0.5, 0.8333, 0.3382], ["N", 0.5, 0.3333, 0.3382], ["N", 0.6667, 0.6667, 0.3382], ["N", 0.8333, 1.0, 0.3382], ["N", 0.6667, 0.1667, 0.3382], ["N", 0.8333, 0.5, 0.3382], ["N", 0.0, 0.8333, 0.3382], ["N", 1.0, 0.3333, 0.3382], ["H", 0.3333, 1.0, 0.318], ["H", 0.1667, 0.1667, 0.318], ["H", 0.3333, 0.5, 0.318], ["H", 0.5, 0.8333, 0.318], ["H", 0.6667, 0.6667, 0.318], ["H", 0.6667, 0.1667, 0.318], ["H", 0.8333, 0.5, 0.318], ["H", 0.0, 0.8333, 0.318], ["H", 1.0, 0.3333, 0.318], ["Ga", 0.9999, 0.4982, 0.0012], ["Ga", 0.1732, 0.8416, 0.9981], ["Ga", 0.9915, 0.9859, 0.9973], ["Ga", 0.129, 0.3041, 0.9979], ["Ga", 0.3289, 0.6536, 0.0049], ["Ga", 0.3303, 0.1737, 0.998], ["Ga", 0.5013, 0.5058, 0.9958], ["Ga", 0.6712, 0.8271, 0.0068], ["Ga", 0.5084, 0.9959, 0.0006], ["Ga", 0.6677, 0.3325, 0.9991], ["Ga", 0.8377, 0.6633, 0.9991], ["Ga", 0.847, 0.1691, 0.0014], ["N", 0.1702, 0.6711, 0.012], ["N", 0.3428, 0.0073, 0.0111], ["N", 0.1581, 0.1559, 0.0119], ["N", 0.319, 0.4811, 0.0108], ["N", 0.4984, 0.823, 0.0133], ["N", 0.501, 0.3374, 0.0111], ["N", 0.6706, 0.661, 0.0135], ["N", 0.8325, 0.9963, 0.0144], ["N", 0.6731, 0.1654, 0.0122], ["N", 0.8327, 0.4971, 0.0129], ["N", 0.0034, 0.8286, 0.0127], ["N", 0.9982, 0.3388, 0.0165], ["Ga", 0.1656, 0.6677, 0.0515], ["Ga", 0.334, 0.0018, 0.0505], ["Ga", 0.1655, 0.1651, 0.0506], ["Ga", 0.3308, 0.4942, 0.0507], ["Ga", 0.4995, 0.8331, 0.0529], ["Ga", 0.5, 0.3338, 0.0502], ["Ga", 0.6674, 0.6634, 0.052], ["Ga", 0.8355, 0.0015, 0.0525], ["Ga", 0.6688, 0.168, 0.0511], ["Ga", 0.8329, 0.4995, 0.0512], ["Ga", 0.0002, 0.8331, 0.0509], ["Ga", 0.0009, 0.3347, 0.0532], ["N", 0.0, 0.5, 0.0643], ["N", 0.1667, 0.8333, 0.0643], ["N", 0.0, 0.0, 0.0643], ["N", 0.1667, 0.3333, 0.0643], ["N", 0.3333, 0.6667, 0.0643], ["N", 0.3333, 0.1667, 0.0643], ["N", 0.5, 0.5, 0.0643], ["N", 0.6667, 0.8333, 0.0643], ["N", 0.5, 0.0, 0.0643], ["N", 0.6667, 0.3333, 0.0643], ["N", 0.8333, 0.6667, 0.0643], ["N", 0.8333, 0.1667, 0.0643], ["Ga", 0.0, 0.5, 0.1032], ["Ga", 0.1667, 0.8333, 0.1032], ["Ga", 0.0, 0.0, 0.1032], ["Ga", 0.1667, 0.3333, 0.1032], ["Ga", 0.3333, 0.6667, 0.1032], ["Ga", 0.3333, 0.1667, 0.1032], ["Ga", 0.5, 0.5, 0.1032], ["Ga", 0.6667, 0.8333, 0.1032], ["Ga", 0.5, 0.0, 0.1032], ["Ga", 0.6667, 0.3333, 0.1032], ["Ga", 0.8333, 0.6667, 0.1032], ["Ga", 0.8333, 0.1667, 0.1032], ["N", 0.1667, 0.6667, 0.1159], ["N", 0.3333, 1.0, 0.1159], ["N", 0.1667, 0.1667, 0.1159], ["N", 0.3333, 0.5, 0.1159], ["N", 0.5, 0.8333, 0.1159], ["N", 0.5, 0.3333, 0.1159], ["N", 0.6667, 0.6667, 0.1159], ["N", 0.8333, 1.0, 0.1159], ["N", 0.6667, 0.1667, 0.1159], ["N", 0.8333, 0.5, 0.1159], ["N", 0.0, 0.8333, 0.1159], ["N", 1.0, 0.3333, 0.1159], ["Ga", 0.1667, 0.6667, 0.1547], ["Ga", 0.3333, 1.0, 0.1547], ["Ga", 0.1667, 0.1667, 0.1547], ["Ga", 0.3333, 0.5, 0.1547], ["Ga", 0.5, 0.8333, 0.1547], ["Ga", 0.5, 0.3333, 0.1547], ["Ga", 0.6667, 0.6667, 0.1547], ["Ga", 0.8333, 1.0, 0.1547], ["Ga", 0.6667, 0.1667, 0.1547], ["Ga", 0.8333, 0.5, 0.1547], ["Ga", 0.0, 0.8333, 0.1547], ["Ga", 1.0, 0.3333, 0.1547], ["N", 0.0, 0.5, 0.1675], ["N", 0.1667, 0.8333, 0.1675], ["N", 0.0, 0.0, 0.1675], ["N", 0.1667, 0.3333, 0.1675], ["N", 0.3333, 0.6667, 0.1675], ["N", 0.3333, 0.1667, 0.1675], ["N", 0.5, 0.5, 0.1675], ["N", 0.6667, 0.8333, 0.1675], ["N", 0.5, 0.0, 0.1675], ["N", 0.6667, 0.3333, 0.1675], ["N", 0.8333, 0.6667, 0.1675], ["N", 0.8333, 0.1667, 0.1675], ["Ga", 0.0, 0.5, 0.2063], ["Ga", 0.1667, 0.8333, 0.2063], ["Ga", 0.0, 0.0, 0.2063], ["Ga", 0.1667, 0.3333, 0.2063], ["Ga", 0.3333, 0.6667, 0.2063], ["Ga", 0.3333, 0.1667, 0.2063], ["Ga", 0.5, 0.5, 0.2063], ["Ga", 0.6667, 0.8333, 0.2063], ["Ga", 0.5, 0.0, 0.2063], ["Ga", 0.6667, 0.3333, 0.2063], ["Ga", 0.8333, 0.6667, 0.2063], ["Ga", 0.8333, 0.1667, 0.2063], ["N", 0.1667, 0.6667, 0.219], ["N", 0.3333, 1.0, 0.219], ["N", 0.1667, 0.1667, 0.219], ["N", 0.3333, 0.5, 0.219], ["N", 0.5, 0.8333, 0.219], ["N", 0.5, 0.3333, 0.219], ["N", 0.6667, 0.6667, 0.219], ["N", 0.8333, 1.0, 0.219], ["N", 0.6667, 0.1667, 0.219], ["N", 0.8333, 0.5, 0.219], ["N", 0.0, 0.8333, 0.219], ["N", 1.0, 0.3333, 0.219], ["H", 0.3333, 1.0, 0.2393], ["H", 0.1667, 0.1667, 0.2393], ["H", 0.3333, 0.5, 0.2393], ["H", 0.5, 0.8333, 0.2393], ["H", 0.6667, 0.6667, 0.2393], ["H", 0.6667, 0.1667, 0.2393], ["H", 0.8333, 0.5, 0.2393], ["H", 0.0, 0.8333, 0.2393], ["H", 1.0, 0.3333, 0.2393], ["N", 0.7977, 0.6067, 0.5959], ["La", 0.8758, 0.1915, 0.8159], ["La", 0.351, 0.7808, 0.7582], ["O", 0.7289, 0.4198, 0.769], ["La", 0.5229, 0.5675, 0.8667], ["O", 0.7063, 0.4801, 0.8632], ["O", 0.6212, 0.01, 0.8016], ["La", 0.9658, 0.5499, 0.7818], ["O", 0.8858, 0.9897, 0.8079], ["O", 0.5407, 0.976, 0.9652], ["La", 0.711, 0.5113, 0.9255], ["O", 0.6517, 0.8383, 0.5924], ["N", 0.1987, 0.1924, 0.9024], ["O", 0.5276, 0.055, 0.594], ["La", 0.6444, 0.3678, 0.8175], ["O", 0.1942, 0.5217, 0.7577], ["O", 0.4973, 0.1953, 0.7093], ["O", 0.9475, 0.0364, 0.7234], ["O", 0.8466, 0.6548, 0.9628], ["Be", 0.6583, 0.0805, 0.7737], ["La", 0.9551, 0.8274, 0.6916], ["O", 0.7187, 0.7758, 0.7686], ["N", 0.894, 0.7871, 0.9143], ["N", 0.5109, 0.576, 0.9617], ["La", 0.9731, 0.8966, 0.7793], ["O", 0.6294, 0.2412, 0.9096], ["La", 0.8117, 0.9303, 0.8883], ["O", 0.0117, 0.4883, 0.9651], ["O", 0.8028, 0.0431, 0.9296], ["La", 0.3614, 0.8656, 0.621], ["O", 0.5795, 0.1809, 0.8474], ["La", 0.1224, 0.6002, 0.6778], ["N", 0.0499, 0.4473, 0.6418], ["N", 0.5464, 0.0333, 0.7496], ["La", 0.1723, 0.0591, 0.6249], ["O", 0.1913, 0.8615, 0.9619], ["La", 0.7165, 0.2468, 0.7299], ["O", 0.3132, 0.6693, 0.9284], ["O", 0.5483, 0.6523, 0.629], ["La", 0.1523, 0.2936, 0.8664], ["O", 0.1608, 0.8383, 0.597], ["O", 0.4414, 0.1796, 0.7956], ["N", 0.825, 0.1864, 0.7645], ["La", 0.3311, 0.5033, 0.7225], ["O", 0.3267, 0.9762, 0.9061], ["Be", 0.5173, 0.7194, 0.6049], ["O", 0.8283, 0.8991, 0.6611], ["La", 0.2862, 0.478, 0.6301], ["N", 0.9458, 0.6968, 0.743], ["La", 0.5523, 0.7871, 0.9419], ["La", 0.322, 0.3972, 0.9346], ["La", 0.3577, 0.2403, 0.682], ["O", 0.1587, 0.7253, 0.8575], ["O", 0.2438, 0.7776, 0.7975], ["O", 0.1441, 0.3561, 0.5917], ["La", 0.6856, 0.5791, 0.7458], ["La", 0.3245, 0.3366, 0.8023], ["O", 0.7211, 0.0859, 0.6985], ["Be", 0.8791, 0.7903, 0.9472], ["O", 0.2822, 0.5366, 0.8697], ["O", 0.1236, 0.3358, 0.8154], ["La", 0.4428, 0.9497, 0.6967], ["O", 0.1392, 0.0582, 0.6791], ["O", 0.4437, 0.5805, 0.8089], ["N", 0.8792, 0.4246, 0.8245], ["N", 0.9339, 0.9382, 0.962], ["N", 0.357, 0.7604, 0.6614], ["La", 0.8428, 0.2777, 0.9411], ["La", 0.7088, 0.9206, 0.7337], ["La", 0.0967, 0.6581, 0.9356], ["La", 0.4284, 0.2205, 0.8819], ["O", 0.7164, 0.7134, 0.7075], ["O", 0.4143, 0.1286, 0.6478], ["N", 0.3709, 0.3247, 0.8466], ["La", 0.3516, 0.7802, 0.8848], ["O", 0.7478, 0.7658, 0.8519], ["La", 0.4184, 0.984, 0.8217], ["O", 0.3218, 0.1931, 0.9611], ["Be", 0.0984, 0.7816, 0.7352], ["O", 0.1258, 0.2261, 0.6411], ["Be", 0.9033, 0.059, 0.953], ["N", 0.835, 0.3316, 0.5828], ["O", 0.1685, 0.1289, 0.7709], ["La", 0.6453, 0.8076, 0.814], ["N", 0.3552, 0.2132, 0.597], ["La", 0.9896, 0.6032, 0.6153], ["O", 0.6707, 0.317, 0.9626], ["O", 0.428, 0.3826, 0.7428], ["La", 0.0527, 0.2451, 0.7523], ["La", 0.9235, 0.6766, 0.8511], ["O", 0.4008, 0.4721, 0.6764], ["O", 0.916, 0.4666, 0.9106], ["La", 0.9507, 0.2386, 0.6148], ["La", 0.7918, 0.3162, 0.8732], ["O", 0.5759, 0.7903, 0.8964], ["La", 0.799, 0.793, 0.6184], ["N", 0.4661, 0.7524, 0.7181], ["N", 0.3584, 0.6767, 0.5977], ["La", 0.2346, 0.5987, 0.8264], ["O", 0.1002, 0.3393, 0.7081], ["N", 0.0041, 0.7014, 0.6574], ["O", 0.9795, 0.0095, 0.596], ["N", 0.4935, 0.4377, 0.9062], ["La", 0.566, 0.7204, 0.6742], ["La", 0.1273, 0.9936, 0.9273], ["La", 0.3699, 0.1336, 0.7516], ["O", 0.9262, 0.7081, 0.8061], ["O", 0.8911, 0.165, 0.8641], ["O", 0.4524, 0.8096, 0.8412], ["La", 0.5584, 0.259, 0.6133], ["La", 0.9665, 0.1446, 0.682], ["N", 0.2478, 0.8796, 0.7273], ["La", 0.4641, 0.1045, 0.9429], ["N", 0.9733, 0.2075, 0.9705]]}, "definitions": "The barrier for holes is the channel's valence edge less the insulator's, and that for electrons is the insulator's conduction edge less the channel's. By our own rule, the glass's valence edge passes over one filled level for every 20 anions, which in oxides usually puts it 0.2 to 0.7 eV under the highest, and with nitrogen can put it further. Its conduction edge passes over up to as many empty levels that are spread over fewer than ten atoms.", "run_times": ["r²SCAN and HSE06 on the channel's crystal (4 atoms): 11 s on 16 vCPUs (Intel Xeon).", "melt, quench and vibrations of the glass with PET-MAD, 6 runs (95 atoms): 793 to 861 s each on 4 vCPUs (Intel Xeon).", "r²SCAN relaxation of the glass in the DFT code, 6 runs (95 atoms): 405 to 905 s each on 16 vCPUs (Intel Xeon).", "levels of the glass in the DFT code, once with HSE06 and twice with dielectric-dependent PBE0, 6 runs (95 atoms): 478 to 584 s each on 16 vCPUs (Intel Xeon).", "melt and quench of the insulator on the channel with PET-MAD, 10 runs (282 atoms): 1,206 to 2,234 s each on 16 vCPUs (AMD EPYC).", "r²SCAN relaxation of the stack in the DFT code, 10 runs (372 atoms): 878 to 3,690 s each on 16 vCPUs (Intel Xeon)."]}